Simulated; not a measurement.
{"formula": "Sr2AuGa4Al3", "space_group": "P-4m2", "property": "Bader charges", "method": {"name": "r²SCAN, with Bader's analysis of the density", "program": "our DFT code", "known_error": "In our tests on over 100 crystals, our DFT code's and VASP's mean charges of an element differed by 0.01 e in the median, and by about 0.3 e at most, in perchlorates, where our DFT code's match a calculation with all the electrons."}, "notes": ["Sites are numbered by element in the order of the structure's list, and are given only where an element's atoms differ by 0.05 e or more.", "A Bader charge is not an oxidation state: in a salt it's usually smaller, and in an alloy it also counts how the atoms share the space.", "Our own script averages the atoms' charges, and gives any maximum of the density on a bond between two like atoms of a non-metal or metalloid to those atoms.", "Electrons between the atoms, as in an electride, count as an atom's unless the density has a maximum there.", "The values leave out spin–orbit coupling."], "structure": {"cell": {"a": 4.391, "c": 10.971}, "sites": [["Sr", "2g", 0, 0.5, 0.25], ["Au", "1a", 0, 0, 0], ["Ga", "1c", 0.5, 0.5, 0.5], ["Ga", "1d", 0, 0, 0.5], ["Ga", "2g", 0, 0.5, 0.8653], ["Al", "1b", 0.5, 0.5, 0], ["Al", "2g", 0, 0.5, 0.6314]], "relaxed_in": "r²SCAN", "starting_structure": "a calculated one from the Alexandria database"}, "values": {"mean_charges_e": {"Sr": 1.36, "Au": -1.13, "Ga": -1.09, "Al": 0.93}, "charges_of_unlike_sites_e": {"Ga1": -1.17, "Ga2": -1.15, "Ga3": -1.02, "Al1": 1.03, "Al2": 0.88}, "mean_basin_volumes_Å3": {"Sr": 19.2, "Au": 27.3, "Ga": 25.7, "Al": 14.3}}, "ground_state": {"method": "r²SCAN", "program": "our DFT code", "energy_above_hull_meV_per_atom": 67, "magnetic_order": "none"}, "run_times": {"this_property": ["Our DFT code, r²SCAN single point with Bader charges (10 atoms, 384 k-points): 29 s on 4 vCPUs (AMD EPYC)."]}}